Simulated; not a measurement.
{"series": "The ions of WH2X2, in the gas", "what_changes": "the ligand X", "about": "These values are gathered from the members' own records, and the series may have further members that aren't given here. A pair of members is compared in the methods that have both. The methods disagree on it if two put it in opposite orders, each by more than any stated margin, and it's otherwise too close to tell if one is within that margin. Signs are counted likewise. A percentage is null where the mean size is within the margin. Agreement between methods doesn't show that they're right.", "quantities": [{"quantity": "the vertical ionisation energy, in eV", "methods_and_checks": ["Single points in PySCF, in a triple-zeta basis with diffuse functions (quadruple zeta for CCSD(T)), on ωB97X-D3(BJ) structures, with a shared spin–orbit shift and, unless the value is vertical, zero-point energy. A member may never have been made. The check that follows covers only the members that are marked as within it. On 24 measured vertical ionisation energies of transition metals' compounds (d⁰ and d¹⁰ halides and oxides, metallocenes and two carbonyls), ωB97M-V is off by a mean of 0.22 eV (2.3%), which passes the limit of 5% that was set beforehand, as do its trends."], "members": [{"member": "WCp2H2 (X = Cp)", "ωB97M-V": 6.17, "PBE0-D3(BJ)": 6.19, "r²SCAN-D4": 6.22, "B2GP-PLYP-D3(BJ)": 6.29}, {"member": "WH2F2 (X = F)", "note": "The singlet of WH2F2 lies too close to its triplet to be sure of its spin.", "ωB97M-V": 8.85, "PBE0-D3(BJ)": 8.85, "r²SCAN-D4": 8.74, "B2GP-PLYP-D3(BJ)": 8.76, "CCSD(T)": 8.77}, {"member": "WH2Cl2 (X = Cl)", "ωB97M-V": 8.55, "PBE0-D3(BJ)": 8.49, "r²SCAN-D4": 8.38, "B2GP-PLYP-D3(BJ)": 8.37, "CCSD(T)": 8.41}], "agreement": {"margin": 0.05, "all methods": {"on_each_member's_sign": {"agree": 3, "disagree": 0}, "on_each_pair's_order": {"agree": 3, "disagree": 0}}, "PBE0-D3(BJ) against ωB97M-V": {"on_each_member's_sign": {"agree": 3, "disagree": 0}, "on_each_pair's_order": {"agree": 3, "disagree": 0}, "mean_difference": -0.0133, "mean_absolute_difference_as_percent_of_the_mean_size": 0.3, "mean_absolute_difference_in_changes_between_members_as_percent_of_their_mean_size": 3.0}, "r²SCAN-D4 against ωB97M-V": {"on_each_member's_sign": {"agree": 3, "disagree": 0}, "on_each_pair's_order": {"agree": 3, "disagree": 0}, "mean_difference": -0.0767, "mean_absolute_difference_as_percent_of_the_mean_size": 1.4, "mean_absolute_difference_in_changes_between_members_as_percent_of_their_mean_size": 8.2}, "B2GP-PLYP-D3(BJ) against ωB97M-V": {"on_each_member's_sign": {"agree": 3, "disagree": 0}, "on_each_pair's_order": {"agree": 3, "disagree": 0}, "mean_difference": -0.05, "mean_absolute_difference_as_percent_of_the_mean_size": 1.7, "mean_absolute_difference_in_changes_between_members_as_percent_of_their_mean_size": 11.2}, "CCSD(T) against ωB97M-V": {"on_each_member's_sign": {"agree": 2, "disagree": 0}, "on_each_pair's_order": {"agree": 1, "disagree": 0}, "mean_difference": -0.11, "mean_absolute_difference_as_percent_of_the_mean_size": 1.3, "mean_absolute_difference_in_changes_between_members_as_percent_of_their_mean_size": 20.0}}}, {"quantity": "the adiabatic ionisation energy, in eV", "methods_and_checks": ["Single points in PySCF, in a triple-zeta basis with diffuse functions (quadruple zeta for CCSD(T)), on ωB97X-D3(BJ) structures, with a shared spin–orbit shift and, unless the value is vertical, zero-point energy. A member may never have been made. Each ion has the lowest form that any start reached. Other isomers weren't searched for, and may lie lower. The check that follows covers only the members that are marked as within it. On 23 measured adiabatic ionisation energies of transition metals' compounds (small oxides, carbonyls, Cp compounds and three monofluorides), ωB97M-V is off by a mean of 0.22 eV (2.9%), which passes the limit of 5% that was set beforehand, as do its trends."], "members": [{"member": "WCp2H2 (X = Cp)", "ωB97M-V": 6.03, "PBE0-D3(BJ)": 6.05, "r²SCAN-D4": 6.07, "B2GP-PLYP-D3(BJ)": 6.15}, {"member": "WH2F2 (X = F)", "note": "The singlet of WH2F2 lies too close to its triplet to be sure of its spin.", "ωB97M-V": 8.32, "PBE0-D3(BJ)": 8.31, "r²SCAN-D4": 8.22, "B2GP-PLYP-D3(BJ)": 8.24, "CCSD(T)": 8.27}, {"member": "WH2Cl2 (X = Cl)", "ωB97M-V": 8.24, "PBE0-D3(BJ)": 8.18, "r²SCAN-D4": 8.11, "B2GP-PLYP-D3(BJ)": 8.08, "CCSD(T)": 8.14}], "agreement": {"margin": 0.05, "all methods": {"on_each_member's_sign": {"agree": 3, "disagree": 0}, "on_each_pair's_order": {"agree": 3, "disagree": 0}}, "PBE0-D3(BJ) against ωB97M-V": {"on_each_member's_sign": {"agree": 3, "disagree": 0}, "on_each_pair's_order": {"agree": 3, "disagree": 0}, "mean_difference": -0.0167, "mean_absolute_difference_as_percent_of_the_mean_size": 0.4, "mean_absolute_difference_in_changes_between_members_as_percent_of_their_mean_size": 3.5}, "r²SCAN-D4 against ωB97M-V": {"on_each_member's_sign": {"agree": 3, "disagree": 0}, "on_each_pair's_order": {"agree": 3, "disagree": 0}, "mean_difference": -0.0633, "mean_absolute_difference_as_percent_of_the_mean_size": 1.2, "mean_absolute_difference_in_changes_between_members_as_percent_of_their_mean_size": 7.4}, "B2GP-PLYP-D3(BJ) against ωB97M-V": {"on_each_member's_sign": {"agree": 3, "disagree": 0}, "on_each_pair's_order": {"agree": 3, "disagree": 0}, "mean_difference": -0.04, "mean_absolute_difference_as_percent_of_the_mean_size": 1.6, "mean_absolute_difference_in_changes_between_members_as_percent_of_their_mean_size": 12.2}, "CCSD(T) against ωB97M-V": {"on_each_member's_sign": {"agree": 2, "disagree": 0}, "on_each_pair's_order": {"agree": 1, "disagree": 0}, "mean_difference": -0.075, "mean_absolute_difference_as_percent_of_the_mean_size": 0.9, "mean_absolute_difference_in_changes_between_members_as_percent_of_their_mean_size": 62.5}}}, {"quantity": "the adiabatic electron affinity, in eV", "methods_and_checks": ["Single points in PySCF, in a triple-zeta basis with diffuse functions (quadruple zeta for CCSD(T)), on ωB97X-D3(BJ) structures, with a shared spin–orbit shift and, unless the value is vertical, zero-point energy. A member may never have been made. Each ion has the lowest form that any start reached. Other isomers weren't searched for, and may lie lower. The check that follows covers only the members that are marked as within it. On 36 measured adiabatic electron affinities of transition metals' compounds (mostly oxides and carbonyls, with only two halides), ωB97M-V is off by a mean of 0.20 eV (9.8%), which passes the limit of 12% that was set beforehand, as do its trends."], "members": [{"member": "WCp2H2 (X = Cp)", "note": "In ωB97M-V the anion lies above the neutral and a free electron, so it's at best metastable.", "ωB97M-V": -0.77, "PBE0-D3(BJ)": -0.77, "r²SCAN-D4": -0.63, "B2GP-PLYP-D3(BJ)": -0.82}, {"member": "WH2F2 (X = F)", "note": "The singlet of WH2F2 lies too close to its triplet to be sure of its spin. The doublet of WH2F2⁻ lies too close to its quartet to be sure of its spin.", "ωB97M-V": 0.92, "PBE0-D3(BJ)": 0.92, "r²SCAN-D4": 0.87, "B2GP-PLYP-D3(BJ)": 0.87, "CCSD(T)": 0.98}, {"member": "WH2Cl2 (X = Cl)", "ωB97M-V": 1.82, "PBE0-D3(BJ)": 1.75, "r²SCAN-D4": 1.67, "B2GP-PLYP-D3(BJ)": 1.7, "CCSD(T)": 1.83}], "agreement": {"margin": 0.05, "all methods": {"on_each_member's_sign": {"agree": 3, "disagree": 0}, "on_each_pair's_order": {"agree": 3, "disagree": 0}}, "PBE0-D3(BJ) against ωB97M-V": {"on_each_member's_sign": {"agree": 3, "disagree": 0}, "on_each_pair's_order": {"agree": 3, "disagree": 0}, "mean_difference": -0.0233, "mean_absolute_difference_as_percent_of_the_mean_size": 2.0, "mean_absolute_difference_in_changes_between_members_as_percent_of_their_mean_size": 2.7}, "r²SCAN-D4 against ωB97M-V": {"on_each_member's_sign": {"agree": 3, "disagree": 0}, "on_each_pair's_order": {"agree": 3, "disagree": 0}, "mean_difference": -0.02, "mean_absolute_difference_as_percent_of_the_mean_size": 9.7, "mean_absolute_difference_in_changes_between_members_as_percent_of_their_mean_size": 11.2}, "B2GP-PLYP-D3(BJ) against ωB97M-V": {"on_each_member's_sign": {"agree": 3, "disagree": 0}, "on_each_pair's_order": {"agree": 3, "disagree": 0}, "mean_difference": -0.0733, "mean_absolute_difference_as_percent_of_the_mean_size": 6.3, "mean_absolute_difference_in_changes_between_members_as_percent_of_their_mean_size": 2.7}, "CCSD(T) against ωB97M-V": {"on_each_member's_sign": {"agree": 2, "disagree": 0}, "on_each_pair's_order": {"agree": 1, "disagree": 0}, "mean_difference": 0.035, "mean_absolute_difference_as_percent_of_the_mean_size": 2.6, "mean_absolute_difference_in_changes_between_members_as_percent_of_their_mean_size": 5.6}}}, {"quantity": "the peak of the total cross section for ionisation by electrons, in Å²", "methods_and_checks": ["The binary-encounter-Bethe (BEB) model, on PySCF's Hartree–Fock orbitals with its threshold moved to DFT's ionisation energy, or on G₀W₀'s levels from ωB97X-D3(BJ). Both have core potentials beyond Ne. On 1 measured peak cross section of a transition metal's compound, BEB on Hartree–Fock's levels is off by 0.30 Å² (2.0%), but that is too few to judge."], "members": [{"member": "WCp2H2 (X = Cp)", "BEB on Hartree–Fock's levels": 28.6, "BEB on G₀W₀'s levels": 32.8}, {"member": "WH2F2 (X = F)", "note": "The singlet of WH2F2 lies too close to its triplet to be sure of its spin.", "BEB on Hartree–Fock's levels": 7.03, "BEB on G₀W₀'s levels": 8.34}, {"member": "WH2Cl2 (X = Cl)", "BEB on Hartree–Fock's levels": 11.4, "BEB on G₀W₀'s levels": 13.1}], "agreement": {"BEB on G₀W₀'s levels against BEB on Hartree–Fock's levels": {"on_each_member's_sign": {"agree": 3, "disagree": 0}, "on_each_pair's_order": {"agree": 3, "disagree": 0}, "mean_difference": 2.4, "mean_absolute_difference_as_percent_of_the_mean_size": 15.3, "mean_absolute_difference_in_changes_between_members_as_percent_of_their_mean_size": 13.4}}}, {"quantity": "the mean static electronic polarisability, in Å³", "methods_and_checks": ["ωB97M-V without its VV10 term, in PySCF, with all electrons in x2c-TZVPPall and diffuse functions. The polarisability is the electronic part alone, from the dipole in small static fields. The check that follows covers only the members that are marked as within it. On 16 measured polarisabilities (of hydrides, halides, three metallocenes and OsO4), ωB97M-V is off by a mean of 0.31 Å³ (3.6%), which passes the limit of 6% that was set beforehand, as do its trends."], "members": [{"member": "WCp2H2 (X = Cp)", "ωB97M-V": 20.7}, {"member": "WH2F2 (X = F)", "note": "The singlet of WH2F2 lies too close to its triplet to be sure of its spin.", "ωB97M-V": 6.32}, {"member": "WH2Cl2 (X = Cl)", "ωB97M-V": 10.9}]}]}